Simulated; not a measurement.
{"formula": "RbKNa2S2", "space_group": "P4mm", "property": "refractive index and optical absorption", "method": {"name": "r²SCAN+rVV10 by independent particles, moved to HSE06's gap, without excitons, local fields, phonons or spin–orbit coupling", "program": "dft", "known_error": "In our tests on 54 crystals with direct gaps over 1.2 eV, it missed the refractive index measured below the gap by 3% on average, while Abbe numbers were about a quarter too high, and absorption near the edge was often only half the measured."}, "notes": ["The onsets share the error of HSE06's gap. In our tests on 150 semiconductors to which it gave 1 to 4 eV, HSE06 missed the measured gap by 0.3 eV on average, and was up to about 1 eV too narrow in ionic ones.", "The remaining notes are on the crystal's structure and ground state.", "The gap in r²SCAN+rVV10 is typically 20 to 30% too narrow, by our tests."], "structure": {"cell": {"a": 4.61, "c": 7.435}, "sites": [["Rb", "1a", 0, 0, 0], ["K", "1b", 0.5, 0.5, 0.2956], ["Na", "2c", 0.5, 0, 0.6475], ["S", "1a", 0, 0, 0.437], ["S", "1b", 0.5, 0.5, 0.8594]], "relaxed_in": "r²SCAN+rVV10", "starting_structure": "a calculated one from the Open Quantum Materials Database"}, "values": {"refractive_index_at_long_wavelengths": 1.85, "electronic_permittivity": 3.41, "refractive_index_at_589_nm": 1.91, "refractive_index_at_589_nm_by_polarisation": {"across c": 1.9, "along c": 1.93}, "birefringence_at_long_wavelengths": 0.026, "birefringence_at_589_nm": 0.03, "abbe_number": 17, "onset_of_direct_absorption_at_1_per_μm_eV": 3.58, "onset_above_band_gap_eV": 0.08, "onset_of_direct_absorption_at_10_per_μm_eV": 4.46, "direct_absorption_at_589_nm_per_μm": 0, "efficiency_of_an_ideal_solar_cell_0.5_μm_thick_by_direct_absorption_percent": 0.9}, "ground_state": {"method": "r²SCAN+rVV10", "program": "dft", "energy_above_hull_meV_per_atom": 9, "magnetic_order": "none"}, "notes_on_the_results": {"notes": ["Every transition is moved up by 0.49 eV, which makes the least direct gap 3.55 eV, as in HSE06. The band gap in HSE06 is 3.50 eV, and without phonons nothing is absorbed between the two.", "The transition across r²SCAN+rVV10's least direct gap, at Γ, is allowed: its Kane energy 2|p|²/m is 3.99 eV, as a mean over polarisations (6.0 across c and 0.00 along c). That is summed over the 2 transitions within about 0.03 eV of the lowest.", "Some polarisation reaches 1 per μm at 3.57 eV, and at 3.75 eV all of them do, a spread of 0.19 eV. By axis, it is first reached at 3.57 eV across c and 3.75 eV along c.", "Up to 11 eV, the mean ε₂, smoothed by 0.1 eV, has peaks of 6.6 at 5.8 eV and 5.5 at 6.9 eV."]}, "run_times": {"this_property": ["HSE06 single point (6 atoms, 32 k-points): 7 s on 16 vCPUs (AMD EPYC).", "r²SCAN+rVV10 single point with independent-particle optics (6 atoms, 100 k-points, 50-point k-mesh for the optics, 54 bands, k·p interpolation between the k-points): 21 s on 4 vCPUs (AMD EPYC).", "r²SCAN+rVV10 single point with independent-particle optics (6 atoms, 100 k-points, 1 k-point for the optics, 14 empty bands): 14 s on 4 vCPUs (AMD EPYC).", "Together these used 4.2 vCPU-minutes."]}}